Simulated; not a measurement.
{"formula": "Li2NpMo2O10", "space_group": "P-1", "property": "Mössbauer parameters", "of": {"nucleus": "237Np"}, "method": {"name": "r²SCAN", "program": "dft", "known_error": "In our tests its isomer shifts missed 6 measured ones by 6 mm/s on average, of a range of 92."}, "notes": ["The parameters are for atoms at rest. They are calculated with harder PAW data than usual. Velocities are for the γ ray of 59.54 keV. They are calculated without the U, on the structure and in the magnetic order that r²SCAN+U gave. The coupling is eQVzz, for the ground level's tabulated quadrupole moment Q of +3886 mb (Stone, IAEA, INDC(NDS)-0833, 2021).", "The isomer shift is against NpAl₂, from the density at the nucleus by a straight line that is fitted to the measured shifts of 6 sites. So few sites, of which only one is in a metal, make the known error itself unsure. The one of Np(VI) was missed by 16 mm/s when it was left out of the fit. We haven't compared this nucleus's calculated couplings with measured ones.", "Spin–orbit coupling is left out, which can move the gradients at and beside Np. In our tests it moved some heavy elements' by next to nothing, and Bi's in Bi₂Se₃ by over half.", "The gradients are those of the magnetic state, whose order, uneven filling of the orbitals or slight distortion can give a site a gradient or an asymmetry that the structure's symmetry forbids.", "The remaining notes are on the crystal's structure and ground state.", "The ground state's moments on neptunium are the spins alone, without the orbital moments that spin–orbit coupling brings. The real moments on neptunium, and their order, may be quite different, or they may vanish.", "With spin–orbit coupling a gap in r²SCAN+U is usually too narrow, so it needn't be nearer the real one than the gap without.", "r²SCAN+U can choose the wrong magnetic order, or give one to a crystal that really has none."], "caution": "The crystal's structure or ground state is in some doubt; see the notes after the results.", "values": {"sites": {"Np": {"isomer_shift_mm_per_s": -52, "quadrupole_coupling_mm_per_s": null}}}, "structure": {"cell": {"a": 5.374, "b": 5.769, "c": 8.237, "alpha": 107.82, "beta": 100.82, "gamma": 104.45}, "sites": [["Li", "2i", 0.4748, 0.2148, 0.4281], ["Np", "1a", 0, 0, 0], ["Mo", "2i", 0.0819, 0.3459, 0.696], ["O", "2i", 0.0193, 0.6245, 0.8237], ["O", "2i", 0.2116, 0.207, 0.8462], ["O", "2i", 0.2209, 0.8754, 0.4558], ["O", "2i", 0.3066, 0.4359, 0.5807], ["O", "2i", 0.3067, 0.0555, 0.1561]], "relaxed_in": "r²SCAN+U (U = 1 eV on Np and 2.7 eV on Mo)", "starting_structure": "a guess, made by putting other elements into another crystal's structure, and relaxing or resizing it with learned potentials"}, "ground_state": {"method": "r²SCAN+U", "program": "dft", "energy_above_hull_meV_per_atom": 0, "magnetic_order": "ferromagnetic", "kind_of_order_is_decided_in_this_method": false}, "notes_on_the_results": {"notes": ["At Np the calculation gives a quadrupole coupling eQVzz of +211.39 mm/s, from Vzz = +108 towards a neighbouring O and η = 0.06, with Vzz in 10²¹ V/m².", "No quadrupole coupling is given as a value, since the f shell may be partly filled, and this calculation can't be relied on for which of its orbitals are filled.", "No hyperfine field is given, since at Np it usually comes mostly from the 5f electrons' orbital moment, which needs spin–orbit coupling.", "The remaining notes are on the crystal's structure and ground state.", "The magnetic order is undecided, since the lowest states are too close to rank with confidence.", "The gap depends on the order: in r²SCAN+U and on the same k-points, another state, with opposed spins and no net moment, has a gap that is 0.09 eV wider.", "The electrons with a U may settle in several states, and this is the lowest that a search found in this cell."]}, "run_times": {"this_property": ["r²SCAN single point, 2 runs (15 atoms, spin-polarised): 9 s (60 k-points) and 50 s (192 k-points) on 16 vCPUs.", "r²SCAN single point with electric field gradients (15 atoms, 192 k-points, spin-polarised, 800 eV cutoff): 91 s on 16 vCPUs (Intel Xeon).", "Together these used 40 vCPU-minutes."]}}